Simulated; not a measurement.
{"formula": "Y5Mg4In", "space_group": "P4/mmm", "property": "Bader charges", "method": {"name": "r²SCAN, with Bader's analysis of the density", "program": "our DFT code", "known_error": "In our tests on over 100 crystals, our DFT code's and VASP's mean charges of an element differed by 0.01 e in the median, and by about 0.3 e at most, in perchlorates, where our DFT code's match a calculation with all the electrons."}, "notes": ["Sites are numbered by element in the order of the structure's list, and are given only where an element's atoms differ by 0.05 e or more.", "A Bader charge is not an oxidation state: in a salt it's usually smaller, and in an alloy it also counts how the atoms share the space.", "Our own script averages the atoms' charges, and gives any maximum of the density on a bond between two like atoms of a non-metal or metalloid to those atoms.", "Electrons between the atoms, as in an electride, count as an atom's unless the density has a maximum there."], "caution": "The crystal's structure or ground state is in some doubt; see the notes after the results.", "structure": {"cell": {"a": 3.804, "c": 18.95}, "sites": [["Y", "1a", 0, 0, 0], ["Y", "2g", 0, 0, 0.202], ["Y", "2g", 0, 0, 0.4018], ["Mg", "2h", 0.5, 0.5, 0.1011], ["Mg", "2h", 0.5, 0.5, 0.3008], ["In", "1d", 0.5, 0.5, 0.5]], "relaxed_in": "r²SCAN", "starting_structure": "a calculated one from the Alexandria database"}, "values": {"mean_charges_e": {"Y": 1.11, "Mg": -0.93, "In": -1.82}, "charges_of_unlike_sites_e": {"Y1": 1.0, "Y2": 1.01, "Y3": 1.25, "Mg1": -0.99, "Mg2": -0.86}, "mean_basin_volumes_Å3": {"Y": 22.5, "Mg": 30.6, "In": 39.0}}, "ground_state": {"method": "r²SCAN", "program": "our DFT code", "energy_above_hull_meV_per_atom": 12, "magnetic_order": "ferrimagnetic", "kind_of_order_is_decided_in_this_method": false}, "notes_on_the_results": {"notes": ["The remaining notes are on the crystal's structure and ground state.", "The magnetic order is undecided, since the lowest states are too close to rank with confidence. DFT often gives a metal weak moments that the real one lacks, so this one's may not be real."]}, "run_times": {"this_property": ["Our DFT code, r²SCAN single point with Bader charges (10 atoms, 324 k-points, spin-polarised): 27 s on 16 vCPUs (AMD EPYC)."]}}